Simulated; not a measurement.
{"formula": "C12H15BrN2O2", "space_group": "P2_1/m", "property": "orbital make-up of the electronic states", "method": {"name": "r²SCAN+rVV10, with Löwdin's projections of the states", "program": "our DFT code", "known_error": "In our tests on 61 crystals, our DFT code and VASP agreed within 0.05 eV on a centre and 1 point on a share nine times in ten, but another choice of orbitals often changes a share by 10 to 60% of itself, and typically moves a centre by 0.1 eV, or by 0.3 for an early metal's d and 0.7 for a metal's p."}, "notes": ["Our DFT code projects the states on free atoms' orbitals, made orthogonal by Löwdin's method, and our own script averages over energy, so counts and shares are approximate.", "A shell's centre is the mean energy of the middle 80% of its filled states, over all its element's atoms, and its marks are the means around their 10% and 90% points. Its count includes its share of the bonds, so a formally empty shell has one too.", "Energies are from the valence-band top, and states are counted down to −12 eV. A shell may have gaps between its marks, so its centre is a mean and needn't be a level. Weight in a distant band can pull a mark far out, and the centre too.", "The shares of the highest filled and the lowest empty state are means over any states that are degenerate with them. Those within 0.3 eV can differ, since a flatter band nearby can outweigh that state.", "The rest of the states lies in shells that aren't named, such as most elements' outer s, or in no orbital, as between the atoms.", "These states are calculated without spin–orbit coupling, which would split Br 4p.", "The remaining notes are on the crystal's structure and ground state.", "In a crystal of molecules, the gap in r²SCAN+rVV10 was typically 35 to 45% narrower than by G₀W₀ in our tests."], "caution": "Some of these results are doubtful; see the notes after them.", "structure": {"cell": {"a": 9.099, "b": 6.612, "c": 9.294, "beta": 98.6}, "sites": [["C", "2e", 0.0125, 0.25, 0.4943], ["C", "2e", 0.0901, 0.25, 0.1769], ["C", "2e", 0.1564, 0.25, 0.0345], ["C", "2e", 0.1556, 0.25, 0.4507], ["C", "2e", 0.2154, 0.25, 0.308], ["C", "2e", 0.4731, 0.25, 0.1522], ["C", "4f", 0.2522, 0.0608, 0.0272], ["C", "4f", 0.3112, 0.0584, 0.299], ["C", "4f", 0.3775, 0.0604, 0.157], ["H", "2e", 0.0648, 0.25, 0.9434], ["H", "2e", 0.5267, 0.25, 0.0544], ["H", "2e", 0.5612, 0.25, 0.2465], ["H", "4f", 0.0199, 0.1162, 0.1808], ["H", "4f", 0.184, 0.5756, 0.0295], ["H", "4f", 0.2411, 0.5752, 0.3033], ["H", "4f", 0.2981, 0.0589, 0.9248], ["H", "4f", 0.4004, 0.0515, 0.3918], ["H", "4f", 0.4467, 0.5746, 0.1546], ["O", "2e", 0.1617, 0.25, 0.6947], ["O", "2e", 0.3841, 0.25, 0.6093], ["N", "2e", 0.0163, 0.25, 0.6354], ["N", "2e", 0.2497, 0.25, 0.5757], ["Br", "2e", 0.825, 0.25, 0.3809]], "relaxed_in": "r²SCAN+rVV10", "starting_structure": "a measured one from the Crystallography Open Database"}, "values": {"filled_shells": {"C 2p": {"electrons_per_atom": 2.9, "centre_eV": -4.15, "lower_mark_eV": -9.2, "upper_mark_eV": -1.1}, "H 1s": {"electrons_per_atom": 0.8, "centre_eV": -4.44, "lower_mark_eV": -10.0, "upper_mark_eV": -1.1}, "O 2p": {"electrons_per_atom": 4.2, "centre_eV": -4.51, "lower_mark_eV": -9.2, "upper_mark_eV": -0.6}, "N 2p": {"electrons_per_atom": 2.8, "centre_eV": -5.56, "lower_mark_eV": -10.8, "upper_mark_eV": -0.7}, "Br 4p": {"electrons_per_atom": 4.9, "centre_eV": -2.63, "lower_mark_eV": -6.2, "upper_mark_eV": -1.1}}, "shares_within_0.3_eV_of_the_valence_band_top_percent": {"O 2p": 38, "C 2p": 29, "N 2p": 26, "H 1s": 4, "Br 4p": 2, "the rest": 1}, "shares_within_0.3_eV_of_the_conduction_band_bottom_percent": {"N 2p": 46, "O 2p": 27, "C 2p": 21, "Br 4p": 2, "the rest": 5}, "shares_of_the_highest_filled_state_percent": {"C 2p": 40, "O 2p": 32, "N 2p": 19, "H 1s": 8, "the rest": 1}, "shares_of_the_lowest_empty_state_percent": {"N 2p": 44, "O 2p": 27, "C 2p": 21, "Br 4p": 1, "H 1s": 1, "the rest": 5}}, "ground_state": {"method": "r²SCAN+rVV10", "program": "our DFT code", "energy_above_hull_meV_per_atom": 329, "magnetic_order": "none"}, "notes_on_the_results": {"notes": ["What a shell has below the lowest energy that is counted, as in the 2s bands of N, O and F, is left out, so its count can be short. That limit may run through a band here, so the marks and centres of N 2p may depend on it."]}, "run_times": {"this_property": ["Our DFT code, r²SCAN+rVV10 single point with density of states (64 atoms, 36 k-points, 378-point k-mesh for the density of states): 60 s on 16 vCPUs (AMD EPYC)."]}}